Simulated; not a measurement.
{"material": "amorphous Ge₂₈As₂₆Sb₁₅Se₃₁", "nominal_atomic_percent": {"As": 26.0, "Ge": 28.0, "Sb": 15.0, "Se": 31.0}, "how_its_cells_were_made": "A learned potential (a NEP) cooled 6 melts of about 100 atoms (starting temperature 1200 K) at 0.7 K/ps, under 0.3 GPa, and another, PET-MAD, annealed them. VASP, in r²SCAN+rVV10 without spin, then relaxed each glass's atoms and volume at 0 K. The melts were cooled under a load, which was chosen to bring six trial glasses near their measured densities. So fast a quench leaves more disorder than a real glass has, and the composition may really crystallise or unmix.", "cell": "Number 5 of 6. One cell's values scatter about the glass's.", "atoms_in_the_cell": {"As": 25, "Ge": 27, "Sb": 15, "Se": 30}, "structure": {"method": "A learned potential's quench, last relaxed in r²SCAN+rVV10 by our DFT code.", "cubic_cell_side_angstrom": 13.844, "positions_angstrom": {"As": [[11.79, 2.06, 12.0], [10.62, 11.23, 1.39], [6.17, 6.88, 11.3], [4.45, 9.25, 0.9], [10.24, 2.57, 9.03], [4.66, 10.51, 12.65], [13.09, 4.62, 13.62], [4.31, 7.03, 12.89], [11.92, 5.85, 10.03], [1.15, 5.66, 0.91], [11.51, 4.48, 8.03], [1.04, 7.46, 7.16], [11.24, 8.14, 6.7], [3.0, 8.87, 11.83], [11.96, 8.35, 1.75], [12.99, 11.65, 1.72], [5.43, 2.21, 7.68], [8.3, 9.37, 0.01], [13.64, 9.17, 10.3], [2.18, 12.95, 3.16], [9.02, 7.14, 0.54], [11.64, 13.44, 11.95], [10.28, 10.02, 7.89], [9.52, 6.7, 10.03], [0.04, 2.32, 2.88]], "Ge": [[12.8, 7.62, 8.54], [3.04, 4.9, 12.38], [7.2, 3.45, 2.13], [13.35, 13.37, 13.84], [6.77, 8.48, 4.03], [7.98, 10.48, 6.88], [9.78, 9.16, 10.14], [11.52, 6.24, 2.88], [7.95, 2.13, 0.22], [5.65, 12.19, 5.44], [2.94, 0.06, 12.7], [6.68, 0.17, 8.22], [10.05, 13.12, 13.8], [1.99, 5.22, 6.43], [7.1, 4.17, 7.59], [3.34, 10.52, 2.82], [0.72, 4.7, 3.13], [2.6, 6.96, 8.96], [6.71, 9.7, 1.83], [8.88, 2.46, 6.95], [6.32, 0.73, 12.59], [13.47, 2.16, 0.36], [6.69, 9.19, 12.02], [7.44, 5.78, 13.13], [8.46, 4.37, 4.03], [7.93, 3.09, 10.15], [3.51, 13.59, 5.2]], "Sb": [[0.15, 11.62, 9.39], [11.39, 7.33, 13.16], [9.17, 6.54, 7.34], [4.35, 2.36, 5.13], [13.12, 10.71, 5.5], [13.44, 13.09, 3.95], [6.9, 12.38, 2.1], [1.69, 10.95, 7.05], [12.96, 2.23, 8.17], [9.4, 12.25, 3.52], [3.45, 2.49, 9.5], [11.75, 12.19, 7.63], [0.68, 8.36, 1.1], [11.6, 9.92, 11.89], [2.58, 1.67, 2.27]], "Se": [[10.1, 2.91, 4.96], [7.15, 8.19, 7.29], [8.87, 3.85, 12.47], [7.77, 10.44, 10.29], [12.99, 5.72, 4.63], [3.85, 8.88, 9.59], [8.9, 9.85, 4.57], [4.02, 5.5, 7.7], [1.48, 5.72, 10.62], [1.48, 12.12, 13.17], [5.87, 5.16, 1.09], [3.56, 13.82, 10.43], [8.0, 0.48, 10.22], [1.29, 2.95, 6.61], [4.94, 3.56, 11.3], [8.32, 0.15, 6.52], [11.24, 4.41, 1.38], [4.69, 9.9, 4.9], [2.03, 2.18, 13.49], [4.61, 13.82, 0.53], [13.79, 2.14, 10.68], [1.82, 13.62, 6.91], [9.89, 1.2, 1.32], [7.72, 12.52, 13.34], [2.78, 5.34, 4.16], [6.55, 4.94, 5.31], [5.25, 12.16, 7.94], [6.17, 1.65, 3.35], [9.4, 6.57, 3.93], [1.59, 8.96, 3.45]]}}, "density": {"method": "The volume that VASP's r²SCAN+rVV10 gave after the learned potential's quench.", "known_error": "It was about 4% under the measured density in 32 chalcogenide glasses and films.", "g_per_cm3": 5.03}, "thermal_conductivity": {"method": "Calculated by the harmonic theory of Allen and Feldman, in r²SCAN+rVV10 without spin, by our plane-wave PAW DFT code. That relaxed the cell's atoms again at its volume, to 0.003 eV/Å, and found its force constants by perturbation theory, at 300 eV and Γ. They were interpolated to 4×4×4 wavevectors. The long-ranged forces of the Born charges are left out in this cell, and the levels there are smeared by 0.05 eV. A mode's diffusivity sums its couplings to the others by the heat flux, and we gave that sum's delta function a Gaussian's standard deviation of 0.45 meV, which is four spacings of the lower half of the modes. The modes have Bose–Einstein statistics, and the structure is frozen at every temperature. Anharmonicity, the long free paths of sound waves, any electrons' heat and a film's interfaces are left out.", "known_error": "It usually reads low, and it failed its check on changes. For about 35 chalcogenide glasses and films at room temperature, it gave a median of about 0.75 of the measured value, and 0.6 to 1.15 for eight in ten. Most bulk selenides read about 0.7, as did Ge₂Sb₂Te₅, the best-measured film, while one laboratory's films and two Te-rich glasses mostly read high. It followed the changes among bulk Ge–Ga–Se glasses, but among like tellurides it did worse than assuming none. Other temperatures are unchecked, and many such glasses soften or crystallise below 600 K.", "at_300_k_w_per_m_k": 0.169, "along_x_y_and_z_at_300_k_w_per_m_k": [0.172, 0.161, 0.174], "by_temperature_w_per_m_k": {"100 K": 0.152, "150 K": 0.162, "200 K": 0.166, "250 K": 0.168, "300 K": 0.169, "400 K": 0.17, "500 K": 0.171, "600 K": 0.171}, "notes_on_the_results": {"cautions": ["Its response to a field was very uneven, or off by over 10% by the program's estimate, so it was run again without the field."]}}, "run_times": ["r²SCAN+rVV10 relaxation, perturbation theory with a field and Allen–Feldman sums in our DFT code (97 atoms): 906 s on 16 vCPUs (AMD EPYC).", "r²SCAN+rVV10 relaxation, perturbation theory and Allen–Feldman sums in our DFT code (97 atoms): 751 s on 16 vCPUs (AMD EPYC)."]}